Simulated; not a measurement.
{"formula": "Ta3W", "space_group": "Cmcm", "property": "surface energy and work function", "of": {"face": "(1 1 0)", "termination": "TaW, with 2 Ta at 1.34 Å beneath it as cut"}, "method": {"name": "r²SCAN on a slab", "program": "dft", "known_error": "In our r²SCAN tests, work functions were 0.2 eV too low on average and up to 0.7 (37 faces of 16 crystals), and five elements' mean surface energies within 21% of measurement; compounds' are untested."}, "notes": ["The surface stress is rough: in our test on one face of a metal, it went from 0.8 to 1.9 N/m with the mesh and the thickness.", "The cut breaks 30.7 Ta–W (2.81 to 3.27 Å), 23.0 Ta–Ta (2.84 to 3.26 Å) and 7.7 W–W (3.29 Å) bonds per nm², for the two new faces together.", "The slab is bare and stoichiometric. A learned potential (PET-OMat) chose its cut and starting positions, from which r²SCAN relaxed it. A reconstruction may have been missed, and no other thickness was tried.", "The values leave out spin–orbit coupling."], "caution": "The crystal's structure or ground state is in some doubt; see the notes after the results.", "structure": {"cell": {"a": 6.546, "b": 9.225, "c": 4.612}, "sites": [["Ta", "4c", 0, 0.1205, 0.25], ["Ta", "8g", 0.244, 0.3748, 0.25], ["W", "4c", 0, 0.6272, 0.25]], "relaxed_in": "r²SCAN", "starting_structure": "a calculated one from the Alexandria database", "slab": {"atoms": 24, "thickness_A": 16.0, "surface_cell": {"a": 4.61, "b": 5.66, "gamma": 90.0}}}, "values": {"surface_energy_J_per_m2": 3.21, "work_function_eV": 4.11, "tensile_surface_stress_averaged_over_directions_N_per_m": 2.5, "outer_atoms_move_out_from_slab_middle_A": {"W": -0.27, "Ta": -0.12}}, "ground_state": {"method": "r²SCAN", "program": "dft", "energy_above_hull_meV_per_atom": 19, "magnetic_order": "none"}, "notes_on_the_results": {"notes": ["Another cut of this face gives 3.1 J/m².", "The remaining notes are on the crystal's structure and ground state.", "The crystal lies 19 meV per atom above another structure of this formula, one from Alexandria in space group Immm."]}, "run_times": {"this_property": ["The learned potential PET-OMat, first guess at the structure, which DFT may not use (8 atoms): 9 s on 4 vCPUs (AMD EPYC).", "The learned potential PET-OMat, screening and relaxations of candidate slabs, 3 runs (at most 112 atoms): from 17 s (1 face) to 89 s (13 faces) on 16 vCPUs (AMD EPYC), summing to 2.7 min.", "r²SCAN relaxation in a fixed cell, 5 runs (24 atoms, cell with vacuum): from 28 s (49 k-points, 5 steps) to 90 s (56 k-points, 6 steps) on 16 vCPUs (Intel Xeon), summing to 4.0 min.", "r²SCAN single point, 8 runs: from 16 s (8 atoms, 1,500 k-points) to 79 s (24 atoms, 120 k-points, cell with vacuum) on 16 vCPUs, summing to 5.6 min.", "Together these used 3.3 vCPU-hours.", "These runs were for 5 cuts of its faces together."]}}